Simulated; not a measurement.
{"formula": "NaBa4Sb3O12", "space_group": "Im-3m", "property": "lattice thermal conductivity", "of": {"temperature_K": 600}, "method": {"name": "the phonons' Boltzmann equation with three-phonon, four-phonon and isotope scattering, and wave-like tunnelling between branches, on forces from r²SCAN", "program": "The DFT code, phono3py 4.13 and FourPhonon 1.3, with our own scripts for the force constants", "known_error": "In our test of r²SCAN near 300 K on 7 crystals with such strongly damped phonons, it was typically a factor of 1.4 from the measured value, and mostly too low."}, "notes": ["The conductivity is a mean over directions, for the perfect lattice as it is at 0 K, whether or not that survives to this temperature.", "The force constants were fitted to the forces in 34 randomly displaced supercells, with Born charges found by perturbation theory with r²SCAN.", "The strongest bonds set the cubic forces' share, which says little of a loosely held atom.", "The carriers' medians are weighted by the heat that each mode carries, and that of the free path needn't be the product of the other two. These medians follow whichever modes still carry the heat, so more scattering can raise them.", "Branches are counted from the lowest at each wavevector.", "The phonons' mesh has 343 wavevectors, and a listed mode's share of the heat is that of all its equivalent wavevectors together. The modes nearest Γ also stand for the longer waves that the mesh misses, so their shares, and those of the lowest frequencies, depend on the mesh. The four-phonon rates are sampled at random, so the lifetime and share of a mode that is scattered mostly that way can be far off.", "Tunnelling between branches is in the conductivity, and is left out of the shares of the heat and of the medians.", "Wavevectors q are in the reciprocal axes of the conventional cell.", "The values leave out spin–orbit coupling.", "The remaining notes are on the crystal's structure and ground state.", "The gap in r²SCAN is typically 20 to 30% too narrow, by our tests."], "caution": "Some of these results are doubtful; see the notes after them.", "structure": {"cell": {"a": 8.3}, "sites": [["Na", "2a", 0, 0, 0], ["Ba", "8c", 0.25, 0.25, 0.25], ["Sb", "6b", 0, 0.5, 0.5], ["O", "12d", 0.25, 0, 0.5], ["O", "12e", 0.2724, 0, 0]], "relaxed_in": "r²SCAN", "starting_structure": "a measured one from the Crystallography Open Database"}, "values": {"conductivity_W_per_m_K": 1.9, "isotopically_pure_conductivity_W_per_m_K": 1.9, "conductivity_in_100_nm_grains_W_per_m_K": 1.7, "frequency_below_which_heat_is_carried_in_100_nm_grains_cm-1": {"50%": 63, "90%": 273}, "percent_of_heat_by_the_lowest_three_branches_in_100_nm_grains": 56, "lattice_thermal_diffusivity_mm2_per_s": 0.7, "isochoric_heat_capacity_MJ_per_m3_K": 2.73, "heat_carriers": {"median_free_path_nm": 11, "median_speed_km_per_s": 2.8, "median_lifetime_ps": 3.3, "percent_of_heat_capacity_that_carries_half_the_heat": 0.71}, "frequency_below_which_heat_is_carried_cm-1": {"50%": 54, "90%": 248}, "percent_of_heat_by_frequency_cm-1": {"0 to 50": 46, "50 to 100": 24, "100 to 150": 11, "150 to 200": 6, "200 to 250": 3, "250 to 300": 3, "300 to 350": 3, "over 350": 5}, "percent_of_heat_by_branch": {"1": 19, "2": 23, "3": 21, "4": 7, "5": 0, "6": 0, "7 to 60": 30}, "modes_that_carry_the_most_heat": [{"branch": 3, "at": "q = (1/7, 1/7, 0)", "equivalent_wavevectors": 12, "frequency_cm-1": 46, "speed_km_per_s": 5.3, "lifetime_ps": 9.4, "percent_of_heat": 18.5}, {"branch": 2, "at": "q = (1/7, 1/7, 0)", "equivalent_wavevectors": 12, "frequency_cm-1": 27, "speed_km_per_s": 3.2, "lifetime_ps": 13, "percent_of_heat": 9.2}, {"branch": 1, "at": "q = (1/7, 1/7, 0)", "equivalent_wavevectors": 12, "frequency_cm-1": 27, "speed_km_per_s": 3.2, "lifetime_ps": 9.5, "percent_of_heat": 6.6}, {"branch": 4, "at": "q = (2/7, 1/7, 1/7)", "equivalent_wavevectors": 24, "frequency_cm-1": 74, "speed_km_per_s": 4.0, "lifetime_ps": 2.8, "percent_of_heat": 4.7}, {"branch": 2, "at": "q = (2/7, 1/7, 1/7)", "equivalent_wavevectors": 24, "frequency_cm-1": 45, "speed_km_per_s": 2.8, "lifetime_ps": 5.3, "percent_of_heat": 4.3}, {"branch": 1, "at": "q = (2/7, 1/7, 1/7)", "equivalent_wavevectors": 24, "frequency_cm-1": 45, "speed_km_per_s": 2.7, "lifetime_ps": 5.2, "percent_of_heat": 4.0}, {"branch": 3, "at": "q = (2/7, 0, 0)", "equivalent_wavevectors": 6, "frequency_cm-1": 63, "speed_km_per_s": 4.8, "lifetime_ps": 3.2, "percent_of_heat": 2.2}, {"branch": 2, "at": "q = (3/7, 2/7, 1/7)", "equivalent_wavevectors": 48, "frequency_cm-1": 63, "speed_km_per_s": 2.1, "lifetime_ps": 2.4, "percent_of_heat": 1.9}], "heat_capacity_weighted_anharmonic_linewidth_percent_of_frequency": 6.1, "cubic_forces_at_classical_thermal_displacements_percent_of_harmonic": 23, "four_phonon_percent_of_heat_carrying_phonons_scattering": 18, "tunnelling_percent_of_conductivity": 31}, "ground_state": {"method": "r²SCAN", "program": "dft", "energy_above_hull_meV_per_atom": 0, "magnetic_order": "none"}, "notes_on_the_results": {"notes": ["The conductivity would be 18% higher without four-phonon scattering, and unchanged in the relaxation-time approximation.", "Our own correction for the longest sound waves, which phono3py's mesh samples poorly, gives 12% of the conductivity.", "The grains' walls are taken to scatter every phonon. The conductivity in grains includes 0.59 W/(m K) of tunnelling, which was calculated again with the walls' scattering added to the modes' widths.", "Tunnelling isn't calculated again for the mean values without four-phonon scattering and with one isotope of each element, but is held at 0.59 W/(m K).", "By the fitted force constants, the lowest optical mode at Γ is 63 cm⁻¹, with 100% of its kinetic energy on Ba; and the lowest mode of the waves that double the cell, at N, is 68 cm⁻¹, moving the atoms mostly across the wavevector, with 81% of its kinetic energy on Ba and 13% on Sb. A mode can be low because its atoms are heavy, so these shares needn't show which atom is held most loosely.", "At 600 K its phonons are strongly damped. Heat then also shifts their frequencies, which is left out, and can change the value by a third or more.", "A separate calculation of its harmonic spectrum, by frozen waves, found no imaginary mode at its own wavevectors."]}, "run_times": {"this_property": ["Drawing of randomly displaced supercells: 1 s on 4 vCPUs (AMD EPYC).", "r²SCAN single point, 24 runs: from 9 s (100 atoms, 2 k-points) to 34 s (100 atoms, 9 k-points) on 16 vCPUs (AMD EPYC), summing to 5.2 min.", "r²SCAN single point, 14 runs: from 12 s (60 atoms, 2 k-points) to 24 s (60 atoms, 4 k-points) on 4 vCPUs (AMD EPYC), summing to 4.1 min.", "r²SCAN DFPT permittivity and Born charges with their ground state (20 atoms, 4×4×4 k-mesh, further k-points of its own for the field's response): 15 s on 16 vCPUs (AMD EPYC).", "phono3py and FourPhonon, phonon Boltzmann transport with three-phonon scattering and randomly sampled four-phonon processes, after a fit of force constants to given forces (20 atoms, 343 three-phonon q-points): 78 s on 16 vCPUs (Intel Xeon).", "Together these used 2.1 vCPU-hours."]}}